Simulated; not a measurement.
{"material": "amorphous Ti₆₇Si₃₃ oxide", "family": "optical oxide films and glasses", "design": {"base": "Ti", "second": "Si", "second_percent": 33, "third": null, "third_percent": 0, "fourth": null, "fourth_percent": 0}, "nominal_atomic_percent": {"O": 66.67, "Si": 11.0, "Ti": 22.33}, "method": "One cell of this glass, which learned potentials quenched from the melt and DFT then relaxed. One cell's values scatter about the glass's. Springs kept the hot anions from pairing. So fast a quench leaves more disorder than a real glass has, and the composition may really crystallise or unmix. VASP then calculated the cells in r²SCAN+rVV10 at one k-point, without spin. A cell counts as relaxed if no force is over 0.15 eV/Å. A learned potential proposes how the ions follow a strain or a field, and directions in which it slides are pinned. That can leave one cell's modulus a fifth too high. The moduli are Voigt's averages, an upper bound. Neighbours are counted within 1.32 times the cation's usual distance to its three nearest anions, and their means are over the cations. The mean bond length averages each kind of bond's median. The formation energy is from the elements' crystals and molecules, whose runs had their own cutoff and k-meshes, with no correction. The electrons' responses are plain r²SCAN's. The spectrum is of independent electrons on a finer mesh, with the empty bands raised by HSE06's shift. Tauc's line is fitted where α is 30,000 to 200,000 per cm, and no gap is given where it ends well below the cells' lowest transitions. The index is at 633 nm, from ε∞ in a finite field, with that spectrum's dispersion.", "check_against_measurements": {"summary": "Against measurements on dense films and bulk glasses of oxides and oxynitrides, this method's mean error, and its root-mean-square error in a change, were: density 1% low and 5% (45 cases); Young's modulus 18% low and 21% (29 cases); index 1% high and 3% (34 cases); dielectric constant κ 3% low and 37% (76 cases); Tauc gap 13% low and 23% (31 cases, and 1 with no value). Over amorphous materials of all sorts, they were 1% high and 2% for 50 bond lengths, and 1% high and 13% for 53 coordination numbers. No formation energy or thermal conductivity was compared.", "properties": {"density": {"bar": "met", "least_change_taken_as_resolved": "12%"}, "Young's modulus": {"bar": "missed, with an error in a change of 21% (23% among films), against a bar of 11% and 64% for predicting no change", "least_change_taken_as_resolved": "26%"}, "refractive index": {"bar": "missed, with an error in a change of 4.1% among films, against a bar of 3.5% and 19% for predicting no change", "least_change_taken_as_resolved": "7%"}, "dielectric constant κ": {"bar": "missed, with an error in a change of 37% (45% among films), against a bar of 15% and 90% for predicting no change", "least_change_taken_as_resolved": "57%"}, "Tauc gap": {"bar": "missed, with an error in a change of 23%, against a bar of 9% and 39% for predicting no change", "least_change_taken_as_resolved": "26%"}, "mean bond length": {"bar": "missed, with an error in a change of 2.7% among films, against a bar of 2% and 22% for predicting no change", "least_change_taken_as_resolved": "4%"}, "mean coordination number": {"bar": "missed, with an error in a change of 13% (15% among films), against a bar of 10% and 69% for predicting no change", "least_change_taken_as_resolved": "17%"}}}, "atoms_in_the_cell": {"O": 66, "Si": 11, "Ti": 22}, "density_g_per_cm3": 3.368, "youngs_modulus_gpa": 84.737, "mean_coordination": 4.939, "mean_bond_length_angstrom": 1.834, "formation_energy_ev_per_atom": -3.143, "static_dielectric_constant": 15.59, "refractive_index": 2.077, "tauc_gap_ev": 4.279, "bulk_modulus_gpa": 69.919, "shear_modulus_gpa": 32.641, "electronic_dielectric_constant": 4.112, "hse06_gap_between_levels_at_gamma_ev": 4.422, "failures": [], "structure_from_the_learned_potential": {"cubic_cell_side_angstrom": 10.601, "positions_angstrom": {"O": [[9.598, 0.201, 4.759], [0.501, 4.499, 9.497], [8.968, 2.443, 2.751], [9.393, 8.626, 0.564], [7.744, 9.761, 6.514], [5.924, 3.197, 2.576], [6.165, 6.53, 9.871], [6.954, 8.721, 0.978], [1.738, 6.31, 3.031], [5.1, 9.919, 6.038], [9.218, 6.413, 10.036], [8.984, 6.484, 5.464], [4.995, 1.008, 3.967], [0.422, 4.681, 4.723], [1.246, 7.093, 5.57], [8.126, 8.649, 4.124], [5.894, 0.506, 1.462], [3.004, 8.965, 4.645], [6.661, 8.957, 8.833], [8.561, 4.669, 1.052], [2.991, 4.004, 4.979], [4.483, 6.384, 1.273], [8.063, 0.29, 10.37], [0.906, 1.603, 3.771], [9.368, 2.758, 5.768], [1.407, 2.454, 6.727], [4.286, 9.078, 1.14], [4.231, 2.046, 5.987], [3.072, 8.218, 7.409], [5.495, 4.39, 4.649], [7.03, 6.68, 2.282], [5.177, 8.747, 3.424], [6.732, 1.571, 5.912], [4.556, 4.706, 7.156], [2.07, 5.092, 7.274], [9.966, 5.167, 7.242], [7.398, 4.241, 6.5], [3.456, 0.327, 8.51], [0.629, 8.704, 3.296], [8.271, 10.559, 2.395], [1.452, 1.395, 9.73], [8.187, 4.785, 3.843], [8.214, 3.484, 8.905], [9.65, 2.351, 10.374], [5.386, 7.075, 7.375], [1.056, 7.467, 0.816], [1.326, 10.311, 6.377], [0.03, 0.459, 1.306], [7.107, 2.552, 0.424], [3.322, 2.902, 2.724], [3.752, 6.55, 5.467], [9.561, 0.981, 7.459], [9.987, 8.653, 5.999], [0.561, 6.945, 8.365], [3.633, 6.158, 9.343], [5.012, 4.184, 0.009], [6.305, 6.903, 4.998], [2.743, 0.471, 2.338], [1.238, 9.336, 9.342], [7.321, 1.352, 8.451], [3.3, 2.925, 8.599], [9.355, 8.773, 8.483], [3.967, 1.648, 0.169], [1.237, 2.666, 1.364], [7.823, 6.811, 7.754], [9.653, 6.827, 2.446]], "Si": [[2.009, 1.923, 2.612], [8.064, 1.965, 9.834], [6.51, 7.389, 8.507], [0.718, 5.326, 8.135], [5.309, 0.836, 5.572], [3.05, 1.589, 9.453], [8.777, 9.504, 5.31], [7.315, 10.321, 1.131], [4.777, 5.76, 10.415], [0.443, 1.688, 0.342], [0.634, 7.34, 2.374]], "Ti": [[7.818, 6.855, 4.002], [2.256, 9.725, 7.932], [5.336, 2.638, 0.901], [7.908, 2.505, 6.955], [4.449, 3.019, 4.157], [3.028, 3.295, 6.851], [5.923, 5.323, 6.088], [2.037, 5.662, 4.681], [4.386, 10.352, 2.401], [1.208, 8.795, 5.038], [9.781, 0.833, 2.901], [9.408, 4.615, 5.358], [9.306, 4.52, 9.984], [0.091, 8.082, 9.972], [8.043, 10.038, 8.294], [0.115, 1.322, 6.151], [3.571, 6.412, 7.535], [4.558, 8.296, 5.218], [7.787, 3.707, 2.411], [5.438, 7.824, 1.806], [9.509, 7.201, 7.196], [8.457, 7.166, 1.011]]}}, "structure_relaxed_by_dft": {"cubic_cell_side_angstrom": 10.604, "positions_angstrom": {"O": [[9.638, 0.237, 4.824], [0.487, 4.515, 9.524], [9.001, 2.431, 2.816], [9.42, 8.675, 0.577], [7.779, 9.84, 6.532], [5.967, 3.168, 2.559], [6.13, 6.577, 9.895], [6.997, 8.744, 0.971], [1.676, 6.274, 3.073], [5.092, 9.898, 5.973], [9.179, 6.426, 10.078], [8.967, 6.465, 5.463], [4.964, 1.004, 3.906], [0.371, 4.627, 4.771], [1.233, 7.053, 5.615], [8.146, 8.664, 4.147], [5.982, 0.525, 1.44], [2.996, 8.889, 4.637], [6.688, 8.978, 8.824], [8.643, 4.606, 1.093], [2.96, 3.987, 4.975], [4.461, 6.385, 1.281], [8.107, 0.3, 10.346], [0.931, 1.617, 3.69], [9.267, 2.736, 6.032], [1.376, 2.437, 6.812], [4.342, 9.11, 1.0], [4.129, 1.999, 5.928], [2.985, 8.194, 7.45], [5.432, 4.435, 4.55], [7.031, 6.699, 2.266], [5.148, 8.803, 3.319], [6.622, 1.637, 5.892], [4.508, 4.707, 7.122], [2.041, 5.073, 7.278], [9.943, 5.181, 7.267], [7.269, 4.369, 6.477], [3.529, 0.268, 8.528], [0.612, 8.706, 3.333], [8.341, 10.55, 2.403], [1.517, 1.389, 9.698], [8.167, 4.776, 3.873], [8.19, 3.539, 8.892], [9.686, 2.351, 10.298], [5.347, 7.092, 7.399], [1.034, 7.448, 0.851], [1.382, 10.284, 6.366], [0.052, 0.496, 1.28], [7.147, 2.558, 0.391], [3.343, 2.899, 2.67], [3.796, 6.541, 5.48], [9.797, 0.7, 7.706], [9.986, 8.639, 6.025], [0.561, 6.942, 8.393], [3.607, 6.124, 9.346], [5.045, 4.188, 0.004], [6.278, 6.985, 4.947], [2.739, 0.451, 2.267], [1.248, 9.361, 9.407], [7.394, 1.374, 8.411], [3.41, 2.872, 8.575], [9.368, 8.715, 8.515], [4.015, 1.604, 0.194], [1.274, 2.691, 1.288], [7.808, 6.814, 7.773], [9.615, 6.848, 2.483]], "Si": [[2.027, 1.916, 2.53], [8.108, 1.978, 9.801], [6.494, 7.412, 8.51], [0.703, 5.323, 8.153], [5.25, 0.828, 5.516], [3.128, 1.553, 9.45], [8.802, 9.526, 5.33], [7.398, 10.333, 1.127], [4.76, 5.756, 10.421], [0.473, 1.698, 0.282], [0.603, 7.337, 2.412]], "Ti": [[7.844, 6.873, 3.98], [2.252, 9.73, 7.969], [5.394, 2.639, 0.884], [7.688, 2.677, 6.968], [4.418, 3.015, 4.121], [2.989, 3.27, 6.855], [5.756, 5.408, 5.989], [1.978, 5.612, 4.715], [4.414, 10.401, 2.257], [1.232, 8.767, 5.072], [9.858, 0.835, 2.921], [9.356, 4.592, 5.402], [9.29, 4.55, 10.002], [0.118, 8.094, 9.987], [8.114, 10.04, 8.32], [0.084, 1.227, 6.34], [3.532, 6.42, 7.549], [4.607, 8.287, 5.123], [7.819, 3.684, 2.436], [5.435, 7.844, 1.735], [9.494, 7.194, 7.216], [8.454, 7.242, 1.015]]}}, "run_times": ["melt and quench on the learned potential PET-MAD-S 1.6 (with VASP's single points, to correct its pressure), 6 runs (99 to 102 atoms): 4,310 to 8,334 s each on 4 vCPUs (AMD EPYC, Intel Xeon).", "r²SCAN+rVV10 relaxation in VASP, 6 runs (99 to 102 atoms): 550 to 2,459 s each on 16 vCPUs (AMD EPYC, Intel Xeon).", "r²SCAN response to a field in VASP, 4 runs (99 to 102 atoms): 1,164 to 1,496 s each on 16 vCPUs (AMD EPYC, Intel Xeon).", "r²SCAN+rVV10 force constants in VASP, 4 runs (99 to 102 atoms): 617 to 1,481 s each on 16 vCPUs (AMD EPYC, Intel Xeon).", "r²SCAN+rVV10 elastic constants in VASP, 6 runs (99 to 102 atoms): 1,098 to 2,110 s each on 16 vCPUs (AMD EPYC, Intel Xeon).", "HSE06 levels in VASP, 4 runs (99 to 102 atoms): 168 to 267 s each on 16 vCPUs (AMD EPYC, Intel Xeon).", "r²SCAN optical spectrum in VASP, 4 runs (99 to 102 atoms): 563 to 985 s each on 16 vCPUs (AMD EPYC, Intel Xeon)."]}